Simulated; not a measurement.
{"formula": "PdAu2Bi4", "space_group": "R-3m", "property": "relaxed structure and formation energy", "method": {"name": "r²SCAN+rVV10", "program": "dft"}, "notes": ["A learned potential took the relaxation's first steps, and DFT finished it. No distortion of lower symmetry was looked for, except any that an order of spins or orbitals brings, so the crystal may be unstable against one.", "The values with spin–orbit coupling rest on a further run, with no atom moved. All the others leave it out. In our tests on four compounds of Pb, formation energies lay 0.12 eV per atom below measured enthalpies on average without the coupling, and 0.03 below with it.", "The hull is built from a list of measured and predicted phases of these elements, in the same method. Most of those were relaxed by a learned potential and then loosely by DFT, which in a few left the potential's cell as it was.", "In our tests the cohesive energies of 22 transition metals missed by 0.4 eV per atom on average, and a compound carries its elements' errors in proportion.", "Without spin–orbit coupling, which lowers free atoms of Tl, Pb, Bi and Po, the cohesive energy is too high.", "The states at the Fermi level are averaged over about 0.1 eV.", "A label such as Bi1 counts that element's sites, in the structure's order.", "The formation energy is relative to fcc Pd (ferromagnetic in r²SCAN+rVV10, unlike the real metal; the moments lower that metal by about 10 meV per Pd atom), fcc Au and rhombohedral Bi."], "caution": "Some of these results are doubtful; see the notes after them.", "values": {"formation_energy_eV_per_atom": -0.052, "energy_above_hull_meV_per_atom": 51, "cohesive_energy_eV_per_atom": 3.23, "band_gap_eV": 0.0, "states_at_fermi_level_per_eV_per_atom": 0.44, "unenhanced_sommerfeld_coefficient_mJ_per_K2_per_mol_of_atoms": 1.03, "density_g_per_cm3": 12.35, "volume_Å3_per_atom": 25.66, "magnetic_order": "none", "formation_energy_with_spin_orbit_eV_per_atom": -0.01, "band_gap_with_spin_orbit_eV": 0.0, "states_at_fermi_level_with_spin_orbit_per_eV_per_atom": 0.48, "dimensions_of_bonding": 3, "is_polar": false, "nearest_neighbours_Å": {"Pd–Au": 2.76, "Au–Bi": 2.87, "Pd–Bi": 2.93}, "neighbours": {"Pd": "2 Au at 2.76 Å and 6 Bi at 2.93 Å", "Au": "1 Pd at 2.76 Å and 7 Bi (3 at 2.87, 3 at 3.08 and 1 at 3.14 Å)", "Bi1": "4 Au (3 at 2.87 and 1 at 3.14 Å) and 3 Bi at 3.37 Å", "Bi2": "3 Pd at 2.93 Å and 3 Au at 3.08 Å"}, "lowest_mixture_of_other_formulas": [{"formula": "PdAuBi2", "space_group": "P-3m1", "share_of_atoms": 0.571, "formation_energy_eV_per_atom": -0.178, "structure_is_from": "OQMD"}, {"formula": "AuBi2", "space_group": "Pa-3", "share_of_atoms": 0.429, "formation_energy_eV_per_atom": -0.003, "structure_is_by_analogy": true}], "energy_above_that_mixture_meV_per_atom": 51}, "structure": {"cell": {"a": 4.615, "c": 29.21}, "sites": [["Pd", "3a", 0, 0, 0], ["Au", "6c", 0, 0, 0.0945], ["Bi", "6c", 0, 0, 0.2019], ["Bi", "6c", 0, 0, 0.3748]], "relaxed_in": "r²SCAN+rVV10", "before_relaxation": {"source": "a calculated one from the Alexandria database", "space_group": "R-3m", "cell": {"a": 4.726, "c": 28.998}, "sites": [["Pd", "3a", 0, 0, 0], ["Au", "6c", 0, 0, 0.0961], ["Bi", "6c", 0, 0, 0.2024], ["Bi", "6c", 0, 0, 0.3743]]}}, "notes_on_the_results": {"notes": ["Another structure of this formula, one from Alexandria in space group C2/m, lies 37 meV per atom below the crystal. That structure has a formation energy of −0.090 eV per atom and 25.6 Å³ per atom, and is listed with 7 atoms in its primitive cell. On its own mesh of k-points, that structure's gap is zero in r²SCAN+rVV10.", "No lower state came from starting with parallel spins."], "on_the_method": {"known_error": "On compounds with a large volume per atom in our tests, it missed measured formation enthalpies by 0.06 eV per atom and volumes by 1.7% on average. Its competing phases and elements may have used any of our builds. Put on one zero, their energies agreed within 0.13 meV per atom in nine of ten, but about one magnetic run in fifty ended in another state."}}, "run_times": {"relaxation_and_ground_state": ["The learned potential PET-MAD, first guess at the structure, which DFT may not use (7 atoms): 14 s on 4 vCPUs (AMD EPYC).", "r²SCAN+rVV10 single point, 5 runs (7 atoms): from 7 s (242 k-points, light settings) to 24 s (578 k-points) on 4 vCPUs (Intel Xeon), summing to 74 s.", "r²SCAN+rVV10 relaxation (7 atoms, 256 k-points, 6 steps): 7 s on 16 vCPUs (AMD EPYC).", "r²SCAN+rVV10 single point with band energies (7 atoms, 338 k-points, bands at 154 k-points): 11 s on 16 vCPUs (Intel Xeon).", "r²SCAN+rVV10 single point with density of states (7 atoms, 100 k-points, 800-point k-mesh for the density of states): 21 s on 4 vCPUs (Intel Xeon).", "r²SCAN+rVV10+SOC single point with density of states (7 atoms, 100 k-points, 800-point k-mesh for the density of states): 13 s on 16 vCPUs (Intel Xeon).", "Together these used 16 vCPU-minutes."]}}